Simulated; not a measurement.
{"formula": "Li3La2PuSe6", "space_group": "C2/m", "property": "band gap", "method": {"name": "HSE06, without phonons or spin–orbit coupling", "program": "dft", "known_error": "We have no test on such magnets, and in our tests on four magnetic dioxides of actinides HSE06 missed the measured gap by 0.3 eV on average."}, "notes": ["The least direct gap is taken within one spin.", "Spin–orbit coupling, which is left out, splits a partly filled f shell, and may change this gap markedly.", "Coordinates of k are in the reciprocal axes of the conventional cell.", "The remaining notes are on the crystal's structure and ground state.", "A partly filled 5f shell has several states in r²SCAN, and a calculation can end in one that is up to 0.1 eV per atom above the lowest, with another gap and another ranking of the magnetic orders.", "r²SCAN puts the filled 5f levels of plutonium too high and the empty ones too low, so the real gap may be much wider than r²SCAN's.", "r²SCAN+rVV10 can choose the wrong magnetic order, or give one to a crystal that really has none."], "caution": "The crystal's structure or ground state is in some doubt; see the notes after the results.", "values": {"band_gap_eV": 2.11, "gap_type": "indirect", "valence_top_at": "Γ", "conduction_bottom_at": "zone-boundary point k = (0, 1, 0)", "least_direct_gap_eV": 2.45, "least_direct_gap_at": "zone-boundary point k = (0.5, 0.5, −0.5)", "band_gap_with_spin_orbit_eV": null}, "structure": {"cell": {"a": 7.354, "b": 12.723, "c": 6.875, "beta": 110.61}, "sites": [["Li", "2a", 0, 0, 0], ["Li", "4g", 0, 0.3402, 0], ["La", "4h", 0, 0.1672, 0.5], ["Pu", "2d", 0, 0.5, 0.5], ["Se", "4i", 0.2587, 0, 0.759], ["Se", "8j", 0.2493, 0.3372, 0.761]], "relaxed_in": "r²SCAN+rVV10", "starting_structure": "a calculated one from the Alexandria database"}, "ground_state": {"method": "r²SCAN+rVV10", "program": "dft", "energy_above_hull_meV_per_atom": 33, "band_gap_eV": 0.93, "band_gap_with_spin_orbit_eV": 0.78, "magnetic_order": "ferromagnetic", "kind_of_order_is_decided_in_this_method": false}, "notes_on_the_results": {"notes": ["Both edges belong to the majority spin.", "HSE06 with spin–orbit coupling isn't set up here for magnets. The change that the coupling makes in r²SCAN+rVV10 would leave a gap of 1.96 eV, but what it does to this partly filled shell there needn't hold in HSE06.", "The remaining notes are on the crystal's structure and ground state.", "The ground state's moments on plutonium are the spins alone, without the orbital moments that spin–orbit coupling brings. The real moments on plutonium, and their order, may be quite different, or they may vanish.", "The magnetic order is undecided, since the lowest states are too close to rank with confidence.", "The gap depends on the order: in r²SCAN+rVV10 and on the same k-points, another state, with opposed spins and no net moment, has a gap that is 0.05 eV wider."]}, "run_times": {"this_property": ["HSE06 single point with band energies, 2 runs (12 atoms, 3×3×3 k-mesh, bands at 9 k-points, spin-polarised): 4.2 to 5.7 min each on 16 vCPUs.", "PBEsol+U single point, 2 runs (12 atoms, 12 k-points, spin-polarised): 13 to 22 s each on 4 vCPUs (Intel Xeon).", "PBEsol+U search for the lowest filling of the orbitals (12 atoms, 12 k-points, spin-polarised, light settings): 28 s on 4 vCPUs (Intel Xeon).", "Together these used 2.7 vCPU-hours."]}}